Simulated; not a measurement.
{"material": "Mg₀.₃₁₂₅Zn₀.₆₈₇₅O/ZnO on GaN(10−10)", "family": "junctions of wurtzite nitrides and oxides", "design": {"substrate": "GaN", "face": "10-10", "first": "Mg0.3125Zn0.6875O", "second": "ZnO"}, "junction": "Mg₀.₃₁₂₅Zn₀.₆₈₇₅O/ZnO on GaN(10−10)", "substrate": "GaN", "face": "10-10", "method": "VASP. Each layer is strained to the substrate's lattice and relaxed in r²SCAN+rVV10. Its band edges are HSE06's, plus the shift that spin–orbit coupling gives the valence edge in r²SCAN. A superlattice of the two, relaxed in r²SCAN, lines them up. An alloy's conduction edge is the centre of its lowest unfolded valley.", "check_against_measurements": {"summary": "Against ten measured wurtzite junctions, all with GaN or ZnO as one side, changes in the barrier for holes were worse than predicting none. That comes from ScAlN on GaN, which missed a second-hand value (Jin et al., 2020, as quoted by Lonergan et al., 2026) by 0.79 eV. Our DFT code gives the same barrier within 0.01, and the cause is unchecked. Scandium was left out of these rules after that was seen. The other nine missed by 0.07 on average, where their measured barriers average only 0.11 and none is over 0.25, so they miss the bar too. Of four barriers for electrons, two came out at about half the measured value, and one at over twice it. Larger barriers are unchecked, and the gaps weren't scored.", "properties": {"barrier for electrons": {"bar": "missed, with only four measured junctions against the six needed, which were 0.18 eV off on barriers that average 0.33", "least_change_taken_as_resolved": "0.35 eV"}, "barrier for holes": {"bar": "missed, with an error in a change of 0.25 eV, or 0.09 without one junction with scandium, where predicting no change has 0.17 and the bar is half of that", "least_change_taken_as_resolved": "0.35 eV"}}, "failed": {"barrier for holes, counting one junction with scandium, which was then left out of the family": "an error in a change of 0.25 eV, against a bar of 0.09 and 0.17 for predicting no change"}}, "limits": "The atoms are at rest and the interfaces abrupt. Each layer is taken as coherent and uniform, whether or not it could be grown so. This method's gaps are mostly too small, by up to about 0.3 eV in cubic III–V compounds, 0.5 in cubic II–VI ones and 0.9 in ZnO, so it can close a narrow gap that is really open. An alloy's small cell can split its top valence bands without any strain, which lifts its valence edge. The small cell also mixes the valleys, so the conduction edge can lie 0.3 eV above the cell's lowest level, and is then uncertain by about 0.1.", "definition": "A barrier is the step in energy that a carrier meets in passing from the first layer into the second, as the mean of the superlattice's two interfaces. For electrons it is the second layer's conduction edge less the first's, and for holes the first layer's valence edge less the second's.", "barriers_eV": {"HSE06": {"electrons": -0.39, "holes": -0.266}, "HSE06 with spin–orbit coupling": {"electrons": -0.39, "holes": -0.264}}, "alignment_as_calculated": "of type I, with both carriers in the second layer, though its smaller barrier is near enough to zero for the method's error to change the type", "first_layer": {"material": "Mg0.3125Zn0.6875O", "cell": "one special quasirandom structure of 32 atoms", "unstrained_a_by_Vegards_law_A": 3.23, "mean_strain_in_plane_percent": -1.01, "strain_along_growth_axis_percent": 1.28, "mean_tensile_stress_in_plane_GPa": -1.4, "mean_bond_lengths_A": {"Mg–O": 1.956, "Zn–O": 1.97}, "band_gap_eV": {"HSE06": 3.137, "HSE06 with spin–orbit coupling": 3.129}, "HSE06_valleys_above_conduction_edge_eV": {"Γ": [0.0], "U": [4.49, 4.54, 4.5], "M": [5.1, 5.24, 5.09], "K": [6.13]}, "r2SCAN_splitting_of_top_two_valence_bands_by_strain_and_the_cells_low_symmetry_eV": 0.086, "structure_before_relaxing": {"cell_A": [[10.362, 0.0, 0.0], [0.0, 6.364, 0.0], [0.0, -3.182, 5.629]], "symbols": ["Mg", "O", "Zn", "O", "Mg", "O", "Zn", "O", "Zn", "O", "Mg", "O", "Mg", "O", "Zn", "O", "Mg", "O", "Zn", "O", "Zn", "O", "Zn", "O", "Zn", "O", "Zn", "O", "Zn", "O", "Zn", "O"], "positions_A": [[1.295, 0.0, 1.876], [3.238, 0.0, 1.876], [3.886, 1.591, 0.938], [0.648, 1.591, 0.938], [1.295, -1.591, 4.691], [3.238, -1.591, 4.691], [3.886, 0.0, 3.753], [0.648, 0.0, 3.753], [1.295, 3.182, 1.876], [3.238, 3.182, 1.876], [3.886, 4.773, 0.938], [0.648, 4.773, 0.938], [1.295, 1.591, 4.691], [3.238, 1.591, 4.691], [3.886, 3.182, 3.753], [0.648, 3.182, 3.753], [6.476, 0.0, 1.876], [8.419, 0.0, 1.876], [9.067, 1.591, 0.938], [5.829, 1.591, 0.938], [6.476, -1.591, 4.691], [8.419, -1.591, 4.691], [9.067, 0.0, 3.753], [5.829, 0.0, 3.753], [6.476, 3.182, 1.876], [8.419, 3.182, 1.876], [9.067, 4.773, 0.938], [5.829, 4.773, 0.938], [6.476, 1.591, 4.691], [8.419, 1.591, 4.691], [9.067, 3.182, 3.753], [5.829, 3.182, 3.753]]}, "structure_after_relaxing": {"cell_A": [[10.362, 0.0, 0.0], [0.0, 6.364, 0.0], [0.0, -3.182, 5.666]], "symbols": ["Mg", "O", "Zn", "O", "Mg", "O", "Zn", "O", "Zn", "O", "Mg", "O", "Mg", "O", "Zn", "O", "Mg", "O", "Zn", "O", "Zn", "O", "Zn", "O", "Zn", "O", "Zn", "O", "Zn", "O", "Zn", "O"], "positions_A": [[1.267, 0.007, 1.896], [3.238, -0.018, 1.901], [3.867, 1.582, 0.941], [0.673, 1.585, 0.913], [1.264, -1.582, 4.715], [3.232, -1.594, 4.74], [3.869, 0.005, 3.77], [0.676, 0.002, 3.753], [1.272, 3.181, 1.892], [3.257, 3.185, 1.904], [3.874, 4.767, 0.935], [0.689, 4.786, 0.912], [1.262, 1.591, 4.708], [3.228, 1.587, 4.751], [3.868, 3.17, 3.774], [0.666, 3.188, 3.761], [6.476, 0.0, 1.904], [8.436, -0.002, 1.907], [9.064, 1.592, 0.94], [5.847, 1.58, 0.939], [6.454, -1.583, 4.739], [8.437, -1.59, 4.741], [9.067, -0.002, 3.768], [5.847, 0.004, 3.757], [6.453, 3.188, 1.889], [8.431, 3.184, 1.902], [9.078, 4.771, 0.941], [5.833, 4.79, 0.941], [6.464, 1.584, 4.75], [8.444, 1.59, 4.744], [9.052, 3.183, 3.762], [5.847, 3.179, 3.765]]}}, "second_layer": {"material": "ZnO", "cell": "four atoms", "unstrained_a_by_Vegards_law_A": 3.228, "mean_strain_in_plane_percent": -1.03, "strain_along_growth_axis_percent": 1.32, "mean_tensile_stress_in_plane_GPa": -1.8, "mean_bond_lengths_A": {"Zn–O": 1.965}, "band_gap_eV": {"HSE06": 2.481, "HSE06 with spin–orbit coupling": 2.475}, "HSE06_valleys_above_conduction_edge_eV": {"Γ": [0.0], "U": [4.81, 4.86, 4.81], "M": [5.31, 5.43, 5.31], "K": [6.89]}, "r2SCAN_splitting_of_top_two_valence_bands_eV": 0.074, "structure_before_relaxing": {"cell_A": [[5.181, 0.0, 0.0], [0.0, 3.182, 0.0], [0.0, -1.591, 2.813]], "symbols": ["Zn", "O", "Zn", "O"], "positions_A": [[1.295, 0.0, 1.875], [3.238, 0.0, 1.875], [3.886, 1.591, 0.938], [0.648, 1.591, 0.938]]}, "structure_after_relaxing": {"cell_A": [[5.181, 0.0, 0.0], [0.0, 3.182, 0.0], [0.0, -1.591, 2.832]], "symbols": ["Zn", "O", "Zn", "O"], "positions_A": [[1.282, 0.001, 1.894], [3.251, -0.001, 1.909], [3.872, 1.59, 0.938], [0.661, 1.592, 0.923]]}}, "superlattice_before_relaxing": {"cell_A": [[10.362, 0.0, 0.0], [0.0, 6.364, 0.0], [0.0, 0.0, 22.662]], "symbols": ["Mg", "O", "Zn", "O", "Mg", "O", "Zn", "O", "Zn", "O", "Mg", "O", "Mg", "O", "Zn", "O", "Mg", "O", "Zn", "O", "Zn", "O", "Zn", "O", "Zn", "O", "Zn", "O", "Zn", "O", "Zn", "O", "Mg", "O", "Zn", "O", "Mg", "O", "Zn", "O", "Zn", "O", "Mg", "O", "Mg", "O", "Zn", "O", "Mg", "O", "Zn", "O", "Zn", "O", "Zn", "O", "Zn", "O", "Zn", "O", "Zn", "O", "Zn", "O", "Zn", "O", "Zn", "O", "Zn", "O", "Zn", "O", "Zn", "O", "Zn", "O", "Zn", "O", "Zn", "O", "Zn", "O", "Zn", "O", "Zn", "O", "Zn", "O", "Zn", "O", "Zn", "O", "Zn", "O", "Zn", "O", "Zn", "O", "Zn", "O", "Zn", "O", "Zn", "O", "Zn", "O", "Zn", "O", "Zn", "O", "Zn", "O", "Zn", "O", "Zn", "O", "Zn", "O", "Zn", "O", "Zn", "O", "Zn", "O", "Zn", "O", "Zn", "O"], "positions_A": [[1.267, 0.007, 1.896], [3.238, 6.346, 1.901], [3.867, 1.582, 0.941], [0.673, 1.585, 0.913], [1.264, 4.782, 4.715], [3.232, 4.77, 4.74], [3.869, 0.005, 3.77], [0.676, 0.002, 3.753], [1.272, 3.181, 1.892], [3.257, 3.185, 1.904], [3.874, 4.767, 0.935], [0.689, 4.786, 0.912], [1.262, 1.591, 4.708], [3.228, 1.587, 4.751], [3.868, 3.17, 3.774], [0.666, 3.188, 3.761], [6.476, 0.0, 1.904], [8.436, 6.362, 1.907], [9.064, 1.592, 0.94], [5.847, 1.58, 0.939], [6.454, 4.781, 4.739], [8.437, 4.774, 4.741], [9.067, 6.362, 3.768], [5.847, 0.004, 3.757], [6.453, 3.188, 1.889], [8.431, 3.184, 1.902], [9.078, 4.771, 0.941], [5.833, 4.79, 0.941], [6.464, 1.584, 4.75], [8.444, 1.59, 4.744], [9.052, 3.183, 3.762], [5.847, 3.179, 3.765], [1.267, 3.189, 7.562], [3.238, 3.164, 7.566], [3.867, 4.764, 6.607], [0.673, 4.767, 6.579], [1.264, 1.6, 10.381], [3.232, 1.588, 10.406], [3.869, 3.187, 9.436], [0.676, 3.184, 9.419], [1.272, 6.363, 7.558], [3.257, 0.003, 7.57], [3.874, 1.585, 6.601], [0.689, 1.604, 6.578], [1.262, 4.773, 10.374], [3.228, 4.769, 10.417], [3.868, 6.352, 9.44], [0.666, 0.006, 9.427], [6.476, 3.182, 7.57], [8.436, 3.18, 7.573], [9.064, 4.774, 6.606], [5.847, 4.762, 6.605], [6.454, 1.599, 10.405], [8.437, 1.592, 10.407], [9.067, 3.18, 9.434], [5.847, 3.186, 9.423], [6.453, 0.006, 7.555], [8.431, 0.002, 7.568], [9.078, 1.589, 6.607], [5.833, 1.608, 6.607], [6.464, 4.766, 10.416], [8.444, 4.772, 10.41], [9.052, 0.001, 9.428], [5.847, 6.361, 9.431], [1.282, 0.001, 13.226], [3.251, 6.363, 13.241], [3.872, 1.59, 12.27], [0.661, 1.592, 12.255], [1.282, 4.774, 16.059], [3.251, 4.772, 16.074], [3.872, 6.363, 15.102], [0.661, 0.001, 15.088], [1.282, 3.183, 18.891], [3.251, 3.181, 18.906], [3.872, 4.772, 17.935], [0.661, 4.774, 17.92], [1.282, 1.592, 21.724], [3.251, 1.59, 21.739], [3.872, 3.181, 20.767], [0.661, 3.183, 20.753], [1.282, 3.183, 13.226], [3.251, 3.181, 13.241], [3.872, 4.772, 12.27], [0.661, 4.774, 12.255], [1.282, 1.592, 16.059], [3.251, 1.59, 16.074], [3.872, 3.181, 15.102], [0.661, 3.183, 15.088], [1.282, 0.001, 18.891], [3.251, 6.363, 18.906], [3.872, 1.59, 17.935], [0.661, 1.592, 17.92], [1.282, 4.774, 21.724], [3.251, 4.772, 21.739], [3.872, 6.363, 20.767], [0.661, 0.001, 20.753], [6.463, 0.001, 13.226], [8.432, 6.363, 13.241], [9.054, 1.59, 12.27], [5.842, 1.592, 12.255], [6.463, 4.774, 16.059], [8.432, 4.772, 16.074], [9.054, 6.363, 15.102], [5.842, 0.001, 15.088], [6.463, 3.183, 18.891], [8.432, 3.181, 18.906], [9.054, 4.772, 17.935], [5.842, 4.774, 17.92], [6.463, 1.592, 21.724], [8.432, 1.59, 21.739], [9.054, 3.181, 20.767], [5.842, 3.183, 20.753], [6.463, 3.183, 13.226], [8.432, 3.181, 13.241], [9.054, 4.772, 12.27], [5.842, 4.774, 12.255], [6.463, 1.592, 16.059], [8.432, 1.59, 16.074], [9.054, 3.181, 15.102], [5.842, 3.183, 15.088], [6.463, 0.001, 18.891], [8.432, 6.363, 18.906], [9.054, 1.59, 17.935], [5.842, 1.592, 17.92], [6.463, 4.774, 21.724], [8.432, 4.772, 21.739], [9.054, 6.363, 20.767], [5.842, 0.001, 20.753]]}, "superlattice_after_relaxing": {"cell_A": [[10.362, 0.0, 0.0], [0.0, 6.364, 0.0], [0.0, 0.0, 22.662]], "symbols": ["Mg", "O", "Zn", "O", "Mg", "O", "Zn", "O", "Zn", "O", "Mg", "O", "Mg", "O", "Zn", "O", "Mg", "O", "Zn", "O", "Zn", "O", "Zn", "O", "Zn", "O", "Zn", "O", "Zn", "O", "Zn", "O", "Mg", "O", "Zn", "O", "Mg", "O", "Zn", "O", "Zn", "O", "Mg", "O", "Mg", "O", "Zn", "O", "Mg", "O", "Zn", "O", "Zn", "O", "Zn", "O", "Zn", "O", "Zn", "O", "Zn", "O", "Zn", "O", "Zn", "O", "Zn", "O", "Zn", "O", "Zn", "O", "Zn", "O", "Zn", "O", "Zn", "O", "Zn", "O", "Zn", "O", "Zn", "O", "Zn", "O", "Zn", "O", "Zn", "O", "Zn", "O", "Zn", "O", "Zn", "O", "Zn", "O", "Zn", "O", "Zn", "O", "Zn", "O", "Zn", "O", "Zn", "O", "Zn", "O", "Zn", "O", "Zn", "O", "Zn", "O", "Zn", "O", "Zn", "O", "Zn", "O", "Zn", "O", "Zn", "O", "Zn", "O"], "positions_A": [[1.277, 0.007, 1.904], [3.237, 6.341, 1.902], [3.869, 1.578, 0.955], [0.665, 1.585, 0.945], [1.269, 4.782, 4.725], [3.231, 4.768, 4.735], [3.871, 0.003, 3.767], [0.686, 0.0, 3.758], [1.276, 3.178, 1.915], [3.256, 3.183, 1.908], [3.866, 4.762, 0.944], [0.68, 4.784, 0.946], [1.268, 1.584, 4.718], [3.229, 1.582, 4.751], [3.868, 3.165, 3.776], [0.672, 3.184, 3.783], [6.469, -0.001, 1.902], [8.428, 6.365, 1.902], [9.055, 1.596, 0.932], [5.847, 1.58, 0.95], [6.458, 4.783, 4.739], [8.442, 4.778, 4.734], [9.074, 6.365, 3.758], [5.849, 0.002, 3.752], [6.45, 3.193, 1.895], [8.43, 3.187, 1.902], [9.068, 4.774, 0.935], [5.821, 4.793, 0.95], [6.466, 1.582, 4.745], [8.448, 1.59, 4.738], [9.056, 3.184, 3.759], [5.847, 3.18, 3.77], [1.277, 3.189, 7.574], [3.241, 3.159, 7.555], [3.871, 4.759, 6.597], [0.682, 4.761, 6.587], [1.27, 1.593, 10.386], [3.23, 1.587, 10.387], [3.877, 3.181, 9.42], [0.689, 3.183, 9.429], [1.276, 6.359, 7.568], [3.26, -0.0, 7.558], [3.87, 1.58, 6.594], [0.7, 1.606, 6.588], [1.267, 4.771, 10.389], [3.227, 4.768, 10.39], [3.875, 6.355, 9.425], [0.674, -0.001, 9.438], [6.475, 3.18, 7.556], [8.435, 3.181, 7.562], [9.071, 4.776, 6.597], [5.85, 4.76, 6.602], [6.464, 1.598, 10.395], [8.445, 1.594, 10.395], [9.078, 3.182, 9.42], [5.853, 3.182, 9.405], [6.456, 0.01, 7.545], [8.436, 0.005, 7.558], [9.087, 1.592, 6.599], [5.826, 1.61, 6.6], [6.466, 4.766, 10.394], [8.446, 4.771, 10.394], [9.059, 0.001, 9.418], [5.851, 6.364, 9.42], [1.275, 0.002, 13.233], [3.251, 6.363, 13.224], [3.868, 1.59, 12.244], [0.67, 1.592, 12.244], [1.279, 4.775, 16.069], [3.251, 4.773, 16.063], [3.869, 6.364, 15.087], [0.659, 0.002, 15.096], [1.279, 3.184, 18.904], [3.25, 3.182, 18.901], [3.868, 4.773, 17.927], [0.659, 4.776, 17.932], [1.279, 1.597, 21.743], [3.254, 1.589, 21.745], [3.864, 3.184, 20.765], [0.657, 3.183, 20.765], [1.275, 3.183, 13.233], [3.25, 3.18, 13.224], [3.868, 4.771, 12.246], [0.67, 4.775, 12.247], [1.279, 1.593, 16.069], [3.251, 1.591, 16.064], [3.869, 3.182, 15.088], [0.66, 3.184, 15.096], [1.278, 0.002, 18.907], [3.249, 6.364, 18.902], [3.869, 1.591, 17.927], [0.659, 1.592, 17.931], [1.284, 4.77, 21.737], [3.257, 4.77, 21.753], [3.864, 6.357, 20.766], [0.659, 0.002, 20.77], [6.459, 0.001, 13.231], [8.431, 6.364, 13.23], [9.06, 1.591, 12.263], [5.841, 1.592, 12.254], [6.459, 4.775, 16.07], [8.43, 4.774, 16.065], [9.05, 6.365, 15.092], [5.841, 0.002, 15.094], [6.458, 3.185, 18.908], [8.429, 3.184, 18.901], [9.05, 4.774, 17.928], [5.84, 4.775, 17.932], [6.453, 1.596, 21.745], [8.426, 1.593, 21.735], [9.048, 3.184, 20.763], [5.838, 3.186, 20.771], [6.459, 3.183, 13.233], [8.431, 3.182, 13.23], [9.059, 4.773, 12.263], [5.842, 4.774, 12.253], [6.459, 1.593, 16.07], [8.43, 1.592, 16.066], [9.051, 3.183, 15.092], [5.84, 3.184, 15.095], [6.458, 0.002, 18.909], [8.43, 6.365, 18.902], [9.049, 1.592, 17.928], [5.841, 1.593, 17.933], [6.456, 4.773, 21.753], [8.429, 4.774, 21.741], [9.049, 6.365, 20.764], [5.838, 0.0, 20.772]]}, "run_times": ["r²SCAN+rVV10 relaxation of a strained layer in VASP, 2 runs (4 to 32 atoms): 139 to 1,636 s each on 16 vCPUs (AMD EPYC).", "r²SCAN and HSE06 levels of a strained layer in VASP, 2 runs (4 to 32 atoms): 332 to 3,251 s each on 16 vCPUs (AMD EPYC).", "r²SCAN levels of a strained layer, without and with spin–orbit coupling, in VASP, 2 runs (4 to 32 atoms): 54 to 921 s each on 16 vCPUs (AMD EPYC, Intel Xeon).", "r²SCAN relaxation of the superlattice in VASP (128 atoms): 1,463 s on 60 vCPUs (AMD EPYC)."]}